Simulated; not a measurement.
{"formula": "Mg2Pd2In", "space_group": "Immm", "property": "optical response and colour of a metal", "method": {"name": "r²SCAN", "program": "dft", "known_error": "In our tests on 21 metals, its reflectance near 633 nm missed the measured one by 4 percentage points in the median, but by 19 to 28 in copper, TiN and AuAl₂, and in an earlier test by 38 in VN."}, "notes": ["The spectrum is that of independent particles, without local fields or spin–orbit coupling. The free electrons' damping isn't calculated, but taken as 0.1 eV. The transitions between bands are smeared by 0.1 eV, and their lifetimes, which would smooth peaks and dips, are left out.", "The lowest plasmon is taken as the first energy at which ε₁ rises through zero with an ε₂ under 2, or under 5 if that zero is sharp. The strongest peak of energy loss can lie far higher. Over 8 eV ε₁ often grazes zero, so the plasmon can be many eV wide, and another zero could have counted. Its energy hasn't been tested against measurement."], "values": {"unscreened_plasma_energy_of_free_electrons_eV": 6.43, "least_unscreened_plasma_energy_over_polarisations_eV": 4.89, "polarisation_of_plasmon_and_onset": "along a", "lowest_plasmon_eV": 11.07, "interband_onset_eV": null, "reflectance_percent": {"450 nm": 46, "550 nm": 54, "633 nm": 62, "650 nm": 65}, "permittivity_at_633_nm": {"ε1": -6.3, "ε2": 6.8}, "dip_in_reflectance": {"wavelength_nm": 460, "reflectance_percent": 46}, "interband_ε2": {"0.5 eV": 66, "0.75 eV": 39, "1 eV": 15, "1.25 eV": 10, "1.5 eV": 8.6, "2 eV": 6.2, "3 eV": 12, "5 eV": 4.4}, "plasmonic_quality_−ε1/ε2_at_633_nm": 0.93, "colour_CIELAB": {"L*": 79, "a*": 1, "b*": 7, "C*": 7}, "sunlight_absorbed_by_an_opaque_piece_percent": 32, "daylight_through_a_10_nm_film_percent": 41, "width_of_hyperbolic_range_eV": 0.0, "absorption_of_a_small_sphere_in_water_um2_per_um3": {"400 to 700 nm": 23, "700 to 1350 nm": 5.2}, "mean_interband_ε2_from_800_to_2500_nm": 26}, "structure": {"cell": {"a": 4.378, "b": 5.694, "c": 7.415}, "sites": [["Mg", "4i", 0, 0, 0.306], ["Pd", "4g", 0, 0.2675, 0], ["In", "2b", 0, 0.5, 0.5]], "relaxed_in": "r²SCAN", "starting_structure": "a guess, made by putting other elements into a known structure and scaling its cell"}, "ground_state": {"method": "r²SCAN", "program": "dft", "energy_above_hull_meV_per_atom": 61, "magnetic_order": "none"}, "notes_on_the_results": {"notes": ["A reflectance is a flat surface's at normal incidence, and the colour is that of its mirror reflection in daylight. They and ε are means over polarisations. The film is free-standing, and the sunlight is AM1.5G. The sphere is far smaller than the wavelength, and a value for a range is a mean over photon energy. The dip is the lowest clear local minimum from 390 to 750 nm, and its place is only rough.", "The crystal is so anisotropic that the film is calculated from the whole tensor of ε, and not from its mean. The film's value is the daylight that passes through flat grains which are much wider than the wavelength, averaged over all their orientations, for unpolarised light that falls face on. A single crystal 10 nm thick would pass 36 to 48%, depending on its orientation. A film whose grains are far smaller than its thickness would pass 41%, by Bruggeman's effective medium. We haven't tested either model of the grains against a measured film, and grains of a size between them can give a value outside both.", "The free electrons' plasma energy is 6.43 eV (7.9 along a, 4.9 along b and 6.1 along c). The plasmon is given for light polarised along a, where the crystal conducts best. With the transitions between bands, the lowest plasmon lies at 11.07 eV, where that polarisation's ε₁ rises through zero and ε₂, with the free electrons' part, is 1.3.", "Up to 8 eV, the mean ε₂ of the transitions between bands has local peaks of 69 at 0.5 eV and 12 at 3.1 eV. For light polarised along a, the ε₂ of the transitions between bands is already over 1 at 0.3 eV, the lowest energy that is looked at, so no onset is given. A clear window, in which it stays under 1 just above the plasmon, is looked for only where the plasmon lies under 5 eV.", "At 633 nm, by axis, ε is −16 + 3.5i along a, 1.5 + 11i along b and −4.3 + 5.7i along c. Depending on the polarisation, it reflects 91% along a, 42% along b and 55% along c, a contrast of 49 points.", "Between 0.5 and 5 eV, a small sphere of it in water absorbs with its most prominent peak at 2.57 eV, where its cross-section for each volume is 35 μm² per μm³ and ε is −4.2 + 3.9i for the polarisation that absorbs most. By 5 eV that cross-section has risen further, to 110. The sphere's plasmon needs ε₁ near −3.5 and a small ε₂.", "From 1.77 eV to 3.15 eV, ε₁ is negative for one polarisation and positive for another, and that is the widest of several such stretches. But to count as hyperbolic it has to be larger in size than ε₂ in both, and no such range is 0.05 eV wide. Within that stretch it comes nearest at 2.52 eV, where ε is −5.1 + 3.6i along a, 5.6 + 13i along b and −1.5 + 12i along c.", "The remaining notes are on the crystal's structure and ground state.", "Another structure of this formula, one built by analogy with a form of Ca₂Pd₂In, in space group R-3m, lies 33 meV per atom below the crystal."]}, "run_times": {"this_property": ["r²SCAN single point with independent-particle optics (5 atoms, 600 k-points, 74 bands, k·p interpolation between the k-points): 62 s on 4 vCPUs (Intel Xeon)."]}}